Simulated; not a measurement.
{"property": "core-level binding energies and their shifts (XPS)", "surface": "α-cristobalite SiO₂(101) with 4.9 single silanols per nm²", "species": "What this step leaves on the surface.", "step": "Co-reactant's ligand exchange, on α-cristobalite SiO₂(101) with 4.9 single silanols per nm²: first SiPh(OMe)₃ binds at O–H and loses OMe as MeOH; and in this step H₂O replaces the grafted group's OMe with OH, releasing MeOH", "equation": "O–SiPh(OMe)₂* + H₂O → O–SiPh(OH)(OMe)* + MeOH", "notation": "A star marks what is bound to the surface. The atoms before a grafted atom count the surface's hydrogens that its ligands have taken, and it may be bonded to more. Ph is phenyl and OMe is methoxo.", "molecules": ["SiPh(OMe)₃, trimethoxy(phenyl)silane", "H₂O, water", "MeOH, methanol"], "structure_from": "r²SCAN+rVV10 in our DFT code relaxed it, after a search with a learned potential. In that functional the step's energy is -0.05 eV, where a negative one is downhill. That doesn't show that the step occurs, and the product may have lower forms.", "series": ["Core levels after a step on several surfaces: first SiPh(OMe)₃ binds at X–H and loses OMe as MeOH; and in this step H₂O replaces the grafted group's OMe with OH, releasing MeOH, changing the surface", "Core levels after a step on α-cristobalite SiO₂(101) with 4.9 single silanols per nm²: first a precursor of Si binds at O–H and loses OMe as MeOH; and in this step H₂O replaces the grafted group's OMe with OH, releasing MeOH, changing the rest of the precursor", "Core levels after a step on α-cristobalite SiO₂(101) with 4.9 single silanols per nm²: first SiPh(OMe)₃ binds at O–H and loses OMe as MeOH; and in this step H₂O replaces the grafted group's L with OH, releasing HL, changing which ligand L reacts"], "slab": "The slab was cut from the bulk crystal, with two sheets of tetrahedra. Its lowest layers are held at the bulk's places, and their cut bonds are capped with H. Its top was annealed with the learned potential PET-MAD-S 1.6, and r²SCAN+rVV10 then chose among several forms. Here its cell has 66 O, 33 Si, 24 H and 7 C in all, on 1.63 nm², which makes 0.61 of the added species per nm².", "definition": "A binding energy is the energy that takes one electron out of that atom's core shell, with the other electrons relaxed and the nuclei held, as in the main line of an X-ray photoelectron spectrum (XPS). It counts from the clean face's vacuum level, with the substrate's own lines held where they are on the clean face, as spectra are aligned in practice. A measured spectrum counts from the sample's Fermi level, and so lies several eV lower, so it's the distances between the lines here, the substrate's included, that compare with one. A shift is this line less the other, so that a positive one is a higher binding energy. Its initial-state part is the change in the depth of the shell's Kohn–Sham level without a hole, and its final-state part is the rest, which is negative where the hole is better screened. Satellites, multiplets and vibrations are left out.", "method": "Plane-wave PAW DFT in VASP 6.6.1, in r²SCAN, HSE06 and PBEsol, all on that one structure, with a cutoff of 450 eV, real-space projectors, Gaussian smearing of 0.05 eV, the Γ point, and the Coulomb kernel cut off across the vacuum. The PAW files are O, Si_GW, H and C. Each energy is the difference of two self-consistent total energies, with and without the hole (ΔSCF). The hole is spherical and has no spin, and the rest of the core is frozen. The runs have no spin. The electron leaves the slab. Our own classical correction turns the thin slab, with a hole in every cell, into a thick solid with one hole. It treats the hole as a charge in a layered dielectric (after Komsa and Pasquarello, Phys. Rev. Lett. 110, 095505, 2013), whose permittivity is the slab's own answer to a field in r²SCAN. With a hole the bands' fillings are held, with few or no empty bands, so VASP's warnings of too few bands and of their order are expected. The energy is minimised until a step gains under 3 meV, or for at most 16 steps (twice, if those still gain over 30), in PBEsol from the ground state's orbitals, and then in each other functional from the last one's. That aims at the state which grows out of the ground state, though where the hole pulls an empty level down, electrons can drift into it. Charges are Bader's, from critic2, and count the hole's own. They're only a rough guide to a shift, since a hole makes its atom's basin swell, and the border between two atoms of one element moves easily. So a species' gain of Bader electrons overstates what the hole draws from the slab, most of all where its atom is bonded to the surface. A bond here is a distance within about 0.4 Å of the sum of two covalent radii. For H that is 0.3 Å, so a line's fragment may be named without an H that bridges to the surface.", "scale": "The calculation gives only differences, so each functional is made to match one measured line of each element, which no shift depends on: Si 2p3/2 at 107.1 eV in SiH4 gas (our estimate from the 107.3 eV that Ozaki et al., 2016 give for Si 2p, which we take for the doublet's centre); O 1s at 539.9 eV in H2O gas (as given by Ozaki et al., 2016); C 1s at 290.84 eV in CH4 gas (as given by Wang and Chong, 2025).", "known_errors": "Our lab check was on OH, water and small molecules on oxides, half of them on TiO₂. r²SCAN missed 14 measured shifts between two lines of one element in one sample by 0.30 eV on average, or 11% of their mean size (HSE06 by 0.31 eV and PBEsol by 0.29 eV), and by 1.1 at most, and had the right sign in 14 of the 14 of 0.2 eV or more. It missed 4 distances between lines of unlike elements by 0.34 eV on average, or 0.16% (HSE06 by 0.26 eV and PBEsol by 0.53 eV), and by 0.5 at most. That met our own marks. It had no case like this one, with such a species on this sort of substrate, so these values' errors may be larger. On the molecules by which we chose the PAW files, r²SCAN's shifts differed on average from those of all-electron PySCF, whose whole core relaxes, by 0.18 eV for Si (7%; 6 molecules; 0.11 eV in the final-state part alone), 0.03 eV for O (2%; 8 molecules; 0.05 eV in the final-state part alone) and 0.05 eV for C (1%; 10 molecules; 0.03 eV in the final-state part alone). In tests on a few insulators and semiconductors, a line moved by 0.03 eV on average and 0.16 at most with the holes twice as far apart, at the same coverage (21 holes, in PBEsol); by 0.03 eV on average and 0.10 at most with a thicker slab (9 holes, in PBEsol); by 0.01 eV on average and 0.08 at most with a finer k-mesh (15 holes, in PBEsol); by 0.03 eV on average and 0.13 at most with a cutoff of 600 eV and exact projectors (9 holes, in r²SCAN). Between our thin slabs of one compound, the distance of the substrate's own lines from each other varies by up to about 0.4 eV (0.7 in SrTiO₃). No shift of a surface species from a free molecule was checked against measurements, and such a one also has the error of the face's vacuum level. The lines are for this coverage, and include the field of the species in the other cells. In three PBEsol tests outside metals, a quarter of the coverage moved a line by 0.14 to 0.37 eV, or 14 to 27% of the species' change to the vacuum level. A line also depends on its structure: bonds 0.02 Å shorter moved one molecule's Hf 4f by 0.22 eV.", "substrate": {"about": "Its own lines are of a hole on one atom near the clean slab's middle, which is only 4 Å under its outermost atoms, moved by their initial-state shifts to the mean of that element's atoms there.", "binding_energy_eV": {"Si 2p3/2": {"r²SCAN": 108.64, "HSE06": 108.69, "PBEsol": 108.4}, "O 1s": {"r²SCAN": 537.97, "HSE06": 537.95, "PBEsol": 537.94}}, "electronic_permittivity_in_the_slab's_middle_in_r²SCAN": 2.2, "change_of_the_vacuum_level_from_the_clean_face's_in_r²SCAN_eV": -0.36}, "lines": [{"line": "Si 2p3/2", "atom": "Si1", "which_is": "Si in C7H9O2Si, bonded to 2 O and C, and to O of the surface", "atoms_like_it_with_itself": 1, "bond_lengths_ang": {"O": [1.64, 1.64], "C": [1.84], "surface O": [1.62]}, "height_over_the_clean_face's_outermost_heavy_atom_ang": 1.1, "binding_energy_eV": {"r²SCAN": 107.7, "HSE06": 107.76, "PBEsol": 107.54}, "shifts": [{"from": "the substrate's own line", "eV": {"r²SCAN": -0.94, "HSE06": -0.93, "PBEsol": -0.86}, "initial-state_part_in_r²SCAN_eV": -0.74, "final-state_part_in_r²SCAN_eV": -0.2}, {"from": "free SiPh(OMe)3's Si bonded to 3 O and C", "eV": {"r²SCAN": 0.58, "HSE06": 0.59, "PBEsol": 0.53}, "initial-state_part_in_r²SCAN_eV": 1.14, "final-state_part_in_r²SCAN_eV": -0.56}], "in_r²SCAN": {"bader_charge_without_and_with_the_hole_e": [3.1, 2.93], "species'_gain_of_bader_electrons_with_the_hole": 0.21, "correction_for_the_hole's_images_already_included_eV": 2.24}}, {"line": "O 1s", "atom": "O2", "which_is": "O in C7H9O2Si, bonded to H and Si", "atoms_like_it_with_itself": 1, "bond_lengths_ang": {"H": [0.97], "Si": [1.64]}, "hydrogen_bonds": ["accepted from O, 1.80 Å from the H", "donated to O, 2.04 Å from the H"], "height_over_the_clean_face's_outermost_heavy_atom_ang": 1.3, "binding_energy_eV": {"r²SCAN": 538.37, "HSE06": 538.36, "PBEsol": 538.35}, "shifts": [{"from": "the substrate's own line", "eV": {"r²SCAN": 0.4, "HSE06": 0.41, "PBEsol": 0.41}, "initial-state_part_in_r²SCAN_eV": 0.09, "final-state_part_in_r²SCAN_eV": 0.31}, {"from": "free H2O's O bonded to 2 H", "eV": {"r²SCAN": -1.53, "HSE06": -1.54, "PBEsol": -1.55}, "initial-state_part_in_r²SCAN_eV": 0.68, "final-state_part_in_r²SCAN_eV": -2.21}], "in_r²SCAN": {"bader_charge_without_and_with_the_hole_e": [-1.47, null], "species'_gain_of_bader_electrons_with_the_hole": 0.13, "correction_for_the_hole's_images_already_included_eV": 2.21}}, {"line": "C 1s", "atom": "C3", "which_is": "C in C7H9O2Si, bonded to 3 H and O", "atoms_like_it_with_itself": 1, "bond_lengths_ang": {"H": [1.09, 1.09, 1.09], "O": [1.44]}, "height_over_the_clean_face's_outermost_heavy_atom_ang": 1.6, "binding_energy_eV": {"r²SCAN": 292.0, "HSE06": 292.02, "PBEsol": 291.9}, "shifts": [{"from": "free SiPh(OMe)3's C bonded to 3 H and O", "eV": {"r²SCAN": -0.14, "HSE06": -0.13, "PBEsol": -0.18}, "initial-state_part_in_r²SCAN_eV": 0.53, "final-state_part_in_r²SCAN_eV": -0.67}], "in_r²SCAN": {"bader_charge_without_and_with_the_hole_e": [0.48, -0.58], "species'_gain_of_bader_electrons_with_the_hole": 0.07, "correction_for_the_hole's_images_already_included_eV": 2.24}}, {"line": "O 1s", "atom": "O4", "which_is": "O in C7H9O2Si, bonded to C and Si", "atoms_like_it_with_itself": 1, "bond_lengths_ang": {"C": [1.44], "Si": [1.64]}, "hydrogen_bonds": ["accepted from O, 1.98 Å from the H"], "height_over_the_clean_face's_outermost_heavy_atom_ang": 1.4, "binding_energy_eV": {"r²SCAN": 538.0, "HSE06": 537.98, "PBEsol": 538.07}, "shifts": [{"from": "the substrate's own line", "eV": {"r²SCAN": 0.03, "HSE06": 0.03, "PBEsol": 0.13}, "initial-state_part_in_r²SCAN_eV": 0.06, "final-state_part_in_r²SCAN_eV": -0.03}, {"from": "free SiPh(OMe)3's O bonded to C and Si", "eV": {"r²SCAN": 0.21, "HSE06": 0.21, "PBEsol": 0.17}, "initial-state_part_in_r²SCAN_eV": 0.95, "final-state_part_in_r²SCAN_eV": -0.74}], "in_r²SCAN": {"bader_charge_without_and_with_the_hole_e": [-1.39, -0.79], "species'_gain_of_bader_electrons_with_the_hole": 0.1, "correction_for_the_hole's_images_already_included_eV": 2.24}}, {"line": "C 1s", "atom": "C5", "which_is": "C in C7H9O2Si, bonded to 2 C and Si", "atoms_like_it_with_itself": 1, "bond_lengths_ang": {"C": [1.4, 1.4], "Si": [1.84]}, "height_over_the_clean_face's_outermost_heavy_atom_ang": 2.2, "binding_energy_eV": {"r²SCAN": 289.73, "HSE06": 289.8, "PBEsol": 289.86}, "shifts": [{"from": "free SiPh(OMe)3's C bonded to 2 C and Si", "eV": {"r²SCAN": 0.12, "HSE06": 0.12, "PBEsol": 0.08}, "initial-state_part_in_r²SCAN_eV": 0.61, "final-state_part_in_r²SCAN_eV": -0.49}], "in_r²SCAN": {"bader_charge_without_and_with_the_hole_e": [-0.7, -1.51], "species'_gain_of_bader_electrons_with_the_hole": 0.07, "correction_for_the_hole's_images_already_included_eV": 2.34}}, {"line": "C 1s", "atom": "C6", "which_is": "C in C7H9O2Si, bonded to H and 2 C", "atoms_like_it_with_itself": 5, "bond_lengths_ang": {"H": [1.08], "C": [1.39, 1.39]}, "height_over_the_clean_face's_outermost_heavy_atom_ang": 3.9, "binding_energy_eV": {"r²SCAN": 290.22, "HSE06": 290.28, "PBEsol": 290.27}, "shifts": [{"from": "free SiPh(OMe)3's C bonded to H and 2 C (the mean of 5 such atoms, at 290.14 eV in r²SCAN, which lie from 290.06 to 290.19)", "eV": {"r²SCAN": 0.08, "HSE06": 0.08, "PBEsol": 0.04}, "initial-state_part_in_r²SCAN_eV": 0.52, "final-state_part_in_r²SCAN_eV": -0.44}], "in_r²SCAN": {"bader_charge_without_and_with_the_hole_e": [-0.04, -1.21], "species'_gain_of_bader_electrons_with_the_hole": 0.06, "range_of_the_like_atoms'_initial-state_shifts_from_this_one_eV": [-0.12, 0.06], "correction_for_the_hole's_images_already_included_eV": 2.4}}, {"line": "O 1s", "atom": "O7", "which_is": "surface O bonded to Si, and to Si of the species", "atoms_like_it_with_itself": 1, "bond_lengths_ang": {"Si": [1.61], "species Si": [1.62]}, "height_over_the_clean_face's_outermost_heavy_atom_ang": -0.4, "binding_energy_eV": {"r²SCAN": 537.79, "HSE06": 537.75, "PBEsol": 537.77}, "shifts": [{"from": "the substrate's own line", "eV": {"r²SCAN": -0.18, "HSE06": -0.2, "PBEsol": -0.17}, "initial-state_part_in_r²SCAN_eV": -0.06, "final-state_part_in_r²SCAN_eV": -0.12}], "in_r²SCAN": {"bader_charge_without_and_with_the_hole_e": [-1.63, -0.91], "correction_for_the_hole's_images_already_included_eV": 2.12}}], "agreement_of_the_functionals": {"shifts_whose_sign_they_agree_on": 7, "shifts_whose_sign_they_disagree_on": 0, "other_shifts_within_0.1_eV_of_zero_in_one_or_more": 3, "their_mean_span": "0.05 eV, or 11% of the shifts' mean size"}, "clean_face's_top_atoms'_binding_energies_in_r²SCAN_eV": ["O bonded to H and Si, 0.3 Å deep: 538.52", "Si bonded to 4 O, 1.4 Å deep: 108.74", "O bonded to 2 Si, 1.3 Å deep: 538.13", "Si bonded to 4 O, 1.8 Å deep: 108.64", "O bonded to 2 Si, 1.9 Å deep: 538.04", "Si bonded to 4 O, 2.3 Å deep: 108.73", "O bonded to 2 Si, 2.9 Å deep: 537.98", "Si bonded to 4 O, 2.9 Å deep: 108.63"], "structure": {"about": "In Å, with z along the outward normal. The atoms with lines are numbered, and the rest of the species and the slab's nearest atoms follow.", "cell_ang": [[12.857, 0.0, 0.0], [-2.052, 12.692, 0.0], [0.0, 0.0, 24.0]], "atoms": ["Si1 0.00 0.00 0.00", "O2 0.78 1.43 0.16", "C3 0.78 -2.52 0.47", "O4 1.14 -1.14 0.28", "C5 -1.46 -0.06 1.11", "C6 -3.70 -0.22 2.79", "O7 -0.54 -0.17 -1.52", "C -2.67 -0.62 0.66", "C -3.78 -0.70 1.49", "C -2.51 0.33 3.26", "C -1.40 0.41 2.43", "H -2.74 -0.99 -0.36", "H -4.70 -1.13 1.11", "H -4.56 -0.28 3.44", "H -2.45 0.71 4.27", "H -0.48 0.85 2.80", "H 0.31 -2.65 1.44", "H 0.10 -2.86 -0.31", "H 1.69 -3.11 0.41", "H 1.72 1.39 -0.07", "Si -0.55 -0.83 -2.98", "H -0.13 2.78 -0.59", "H 2.72 -0.48 -0.73", "O 3.22 0.32 -0.95", "O -9.44 -3.34 -1.42", "O 0.06 0.24 -4.03", "O -2.05 -1.27 -3.38", "O 0.32 -2.19 -3.00", "O -4.51 -1.39 -2.44", "O -0.76 3.39 -1.04", "O 2.01 1.66 -2.87", "O -0.81 -4.55 -2.45", "Si 3.36 0.86 -2.47", "H -8.54 -3.21 -1.10", "Si -3.52 -0.60 -3.45", "Si 0.23 -3.75 -3.40", "O -6.13 -3.08 -1.10", "O -3.36 0.95 -3.02", "Si 0.84 1.66 -3.99"]}, "run_times": ["the ground state of a slab in VASP, in PBEsol and then r²SCAN and then HSE06, with its answer to a field (130 atoms): 1,256 s on 16 vCPUs (AMD EPYC).", "a core hole of a slab in VASP, in PBEsol and then r²SCAN and then HSE06, 7 runs (130 atoms): 630 to 1,153 s each on 16 vCPUs (AMD EPYC, Intel Xeon)."]}